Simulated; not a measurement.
{"formula": "CaNi4Ga6", "space_group": "P-6m2", "property": "orbital make-up of the electronic states", "method": {"name": "r²SCAN, with Löwdin's projections of the states", "program": "our DFT code", "known_error": "In our tests on 61 crystals, our DFT code and VASP agreed within 0.05 eV on a centre and 1 point on a share nine times in ten, but another choice of orbitals often changes a share by 10 to 60% of itself, and typically moves a centre by 0.1 eV, or by 0.3 for an early metal's d and 0.7 for a metal's p."}, "notes": ["Our DFT code projects the states on free atoms' orbitals, made orthogonal by Löwdin's method, and our own script averages over energy, so counts and shares are approximate.", "A shell's centre is the mean energy of the middle 80% of its filled states, over all its element's atoms, and its marks are the means around their 10% and 90% points. Its count includes its share of the bonds, so a formally empty shell has one too.", "Energies are from the Fermi level, and states are counted down to −12 eV, or −17 for Ga 4s and Ga 4p. A shell may have gaps between its marks, so its centre is a mean and needn't be a level. Weight in a distant band can pull a mark far out, and the centre too.", "Densities of states are of both spins, and are converged to about 5%, except beside narrow peaks and in dips. Those at the Fermi level are averaged over about 0.1 eV, so beside a steep edge they take in its tail.", "The rest of the states lies in shells that aren't named, such as most elements' outer s, or in no orbital, as between the atoms. Most metals' empty p shells aren't projected on, so their neighbours' counts and shares take in part of that weight.", "The empty d shell of Ca is projected on for the shares, and not for the counts.", "The d shell of Ca is wide enough to take in part of the neighbours' states, so its weight at the Fermi level can be too high."], "structure": {"cell": {"a": 6.891, "c": 3.92}, "sites": [["Ca", "1a", 0, 0, 0], ["Ni", "1c", "1/3", "2/3", 0], ["Ni", "3k", 0.7878, 0.2122, 0.5], ["Ga", "3j", 0.5342, 0.4658, 0], ["Ga", "3k", 0.1982, 0.8018, 0.5]], "relaxed_in": "r²SCAN", "starting_structure": "a calculated one from the Alexandria database"}, "values": {"filled_shells": {"Ni 3d": {"electrons_per_atom": 8.9, "centre_eV": -2.03, "lower_mark_eV": -3.4, "upper_mark_eV": -1.0}, "Ga 4s": {"electrons_per_atom": 1.2, "centre_eV": -6.59, "lower_mark_eV": -10.2, "upper_mark_eV": -2.2}, "Ga 4p": {"electrons_per_atom": 2.3, "centre_eV": -3.9, "lower_mark_eV": -8.6, "upper_mark_eV": -0.8}}, "states_at_the_fermi_level_per_eV_per_atom": 0.34, "mean_states_per_eV_per_atom_in_ranges_from_the_fermi_level": {"−1.5 to 0 eV": 0.8, "−0.3 to 0 eV": 0.32, "0 to 0.3 eV": 0.38, "0 to 1.5 eV": 0.3}, "shares_at_the_fermi_level_percent": {"Ni 3d": 45, "Ga 4p": 35, "Ga 4s": 8, "Ca 3d": 6, "the rest": 6}, "states_at_the_fermi_level_per_eV_per_atom_of_its_element": {"Ca 3d": 0.22, "Ni 3d": 0.42, "Ga 4s": 0.051, "Ga 4p": 0.21}}, "ground_state": {"method": "r²SCAN", "program": "our DFT code", "energy_above_hull_meV_per_atom": 70, "magnetic_order": "none"}, "notes_on_the_results": {"notes": ["Within 1.5 eV of the Fermi level the density of states, per eV and atom and averaged over about 0.1 eV, is highest (2.49) at the lower end of that range. Within 1.5 eV of the Fermi level it is lowest (0.23) at +1.25 eV."]}, "run_times": {"this_property": ["Our DFT code, r²SCAN single point with density of states, 2 runs (11 atoms, 324 k-points, 2,057-point k-mesh for the density of states): 33 to 34 s each on 16 vCPUs (AMD EPYC).", "Of these, the runs added for the analysis of the shells (methods run: r²SCAN) used 9.1 vCPU-minutes.", "Of these, the runs added for the analysis of the Fermi level (methods run: r²SCAN) used 8.8 vCPU-minutes.", "A calculation may also rest on runs that weren't added for it."]}}